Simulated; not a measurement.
{"formula": "CdS", "space_group": "P6_3mc", "property": "point defect", "of": {"defect": "N on S's site", "site": ["S", "2b", "1/3", "2/3", 0.4382]}, "method": {"name": "HSE06 supercell at one k-point, with the atoms held where r²SCAN+rVV10 left them after a search in PBEsol, and corrected for its size", "program": "VASP 6.6.1, with our DFT code for the band gap and the permittivities, and pydefect 0.10.1 for the correction", "known_error": "Only two deep acceptors' levels were checked, which were 0.06 and 0.13 eV deeper than measured; it binds localised holes less deeply than our study in r²SCAN, by up to 2 eV in the widest gaps."}, "notes": ["Charges from +3 to −1 were calculated, in a supercell of 56 atoms whose images lie 11.0 Å apart. There, at one mean-value k-point, away from Γ, VASP relaxed 22 defect structures with PBEsol, and then, with r²SCAN+rVV10, the best at each charge that the defect held. A relaxation stops, often at its first step in the second functional, once it is predicted to gain under 4 meV more in the first or 8 meV in the second, and that gain is counted. One that runs out of steps may have up to 50 meV left. The size correction (after Kumagai and Oba) uses a static permittivity of 8.7 to 9.0 by axis. Of two sites it is on the one that is lowest at a charge of −1, by 0.00 eV in PBEsol. Its other charges were started only there, and on another site its levels may differ.", "VASP then ran HSE06 on six of the defect's structures and on the perfect cell, with the atoms held. Those are the states that were stable in r²SCAN or might become so, and the hybrid hasn't tested any other charge. The valence-band top is the perfect cell's highest level, moved by r²SCAN's step from its k-point to the true top, and the gap of 2.2 eV is HSE06's by our DFT code.", "Each charge's spin was chosen at a k-point that splits degenerate levels, and in PBEsol unless another came close there, so a higher one may be the true one. Only the nearest neighbours are listed, so longer bonds may be left out.", "The remaining notes are on the crystal's structure and ground state.", "A crystal with this formula and space group has been made, but this one began from another, predicted structure, and needn't have the same arrangement of atoms.", "The gap in r²SCAN+rVV10 is typically 20 to 30% too narrow, by our tests."], "caution": "Some of these results are doubtful; see the notes after them.", "values": {"host_band_gap_eV": 2.18, "stable_charges": null, "transition_levels": [{"charges": "+3/+2", "above_valence_band_eV": 0.19, "below_conduction_band_eV": 2.0}, {"charges": "+2/0", "above_valence_band_eV": null, "below_conduction_band_eV": null}, {"charges": "0/-1", "above_valence_band_eV": 0.63, "below_conduction_band_eV": 1.55}]}, "structure": {"cell": {"a": 4.141, "c": 13.489}, "sites": [["Cd", "2a", 0, 0, 0], ["Cd", "2b", "1/3", "2/3", 0.2502], ["S", "2a", 0, 0, 0.188], ["S", "2b", "1/3", "2/3", 0.4382]], "relaxed_in": "r²SCAN+rVV10", "starting_structure": "a calculated one from the Alexandria database"}, "ground_state": {"method": "r²SCAN+rVV10", "program": "our DFT code", "energy_above_hull_meV_per_atom": 0, "magnetic_order": "none"}, "notes_on_the_results": {"notes": ["The study in r²SCAN has these doubts. The closed shell at a charge of +1 came out unstable beside a stable open one, from whose structure it wasn't started. So a lower form or spin of it may have been missed, and its energy and levels aren't settled. The hybrid ran only on its structures, so a level beside a charge of +1 isn't settled here either.", "As the Fermi level rises through the gap, the defect's charge seems to go from +3 to +2, then 0, then −1. (+3/+2) lies 0.19 eV above the valence-band top and 2.00 eV below the conduction-band bottom. (+2/0) isn't settled, and came out 0.60 eV above the valence-band top and 1.58 eV below the conduction-band bottom. It takes more than one electron at once (negative U), and there the charge +1 lies 0.12 eV higher. (0/−1) lies 0.63 eV above the valence-band top and 1.55 eV below the conduction-band bottom.", "Counting from the valence-band top, the study from r²SCAN+rVV10's energies, in the same gap, has (+3/+2) at 0.12 eV; (+2/0) unsettled at 0.28 eV; (0/−1) at 0.71 eV. That study's energy at a charge of 0 isn't plain r²SCAN's, whose self-interaction tends to spread a carrier. The trapped hole's energy is taken from its orbital, as calculated in the same structure without that carrier. Not all of that study's levels are settled.", "At a charge of −1, it has 4 Cd at 2.16 Å, where S had 4 Cd at 2.53 Å. At a charge of 0, with one unpaired electron and 64% of the atoms' spin on one N, it has 4 Cd at 2.20 to 2.27 Å, where S had 4 Cd at 2.53 Å. At a charge of +2, with one unpaired electron and 78% of the atoms' spin on one N, it has 1 S at 1.67 Å and 2 Cd at 2.27 Å, where S had 4 Cd at 2.53 Å (of which 2 Cd are now 3.04 to 4.51 Å away), and lies 1.3 Å off the site, and one S atom has moved 1.5 Å towards the defect's site. At a charge of +3, with two unpaired electrons and 87% of the atoms' spin on one N and one S, it has 1 S at 1.58 Å and 2 Cd at 2.38 Å, where S had 4 Cd at 2.53 Å (of which 2 Cd are now 3.24 to 4.21 Å away), and lies 1.1 Å off the site, and one S atom has moved 1.8 Å towards the defect's site.", "At a charge of +3, HSE06 leaves a force of 0.9 eV/Å, net of any in the perfect cell, on an atom, so that state might gain up to some tenths of an eV by relaxing. With self-interaction taken out, the study in r²SCAN traps a hole 0.71 eV from the valence-band top, at a charge of 0. Methods can differ by half an eV or more on such a carrier, even on one structure.", "That near the valence-band top, and at so high a charge, (+3/+2) may not lie in the gap at all, given the error of the correction for the cell's size."]}, "run_times": {"this_property": ["Our DFT code, r²SCAN single point, 2 runs (8 atoms): 5 s (72 k-points) and 13 s (243 k-points) on 4 vCPUs (AMD EPYC).", "Our DFT code, r²SCAN single point with band energies, 3 runs (8 atoms): from 8 s (72 k-points, bands at 46 k-points) to 10 s (147 k-points, bands at 4 k-points) on 4 vCPUs (AMD EPYC), summing to 27 s.", "Our DFT code, HSE06 single point (8 atoms, 72 k-points): 27 s on 16 vCPUs (AMD EPYC).", "Our DFT code, r²SCAN DFPT Γ-point phonons, permittivity and Born charges with their ground state (8 atoms, 98 k-points, 300-point k-mesh for the density and further k-points of its own for the field's response): 65 s on 16 vCPUs (AMD EPYC).", "pydefect, finite-size charge corrections, 32 runs: 1 to 3 s each on 4 vCPUs, summing to 73 s.", "Its runs, timed or not, include those on the perfect crystal, and the semilocal search for the defect's structures."]}}